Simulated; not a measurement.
{"material": "amorphous Ba₀.₈Nb₀.₂O₁.₁₁N₀.₁₂ on 4H-SiC", "family": "amorphous insulators on GaN and silicon carbide", "design": {"channel": "4H-SiC", "host": "Ba", "guest": "Nb", "share": 0.2, "nitrogen": 0.1}, "what": "one cell of amorphous Ba₀.₈Nb₀.₂O₁.₁₁N₀.₁₂", "formula": "Ba32Nb8N4O46", "method": "Quenched from the melt with the learned potential PET-MAD, which also gave the vibrations, and relaxed with its cell in r²SCAN (our DFT code). The gap with vibrations is from one snapshot, so its difference from the gap at rest is noisy. A gap is at Γ. It passes over one filled level for every 20 anions, and up to as many empty ones that are spread over fewer than ten atoms. The optical permittivity is from r²SCAN in VASP.", "check_against_measurements": {"summary": "Barriers for holes were compared with 18 photoemission values from three groups, mostly of simple oxides on GaN. A change of insulator within one group's values was 0.63 eV off, against 1.03 eV for predicting no change, but among the metal oxides alone it was hardly better than predicting no change. Barriers for electrons failed the same check (1.6 eV off, no better than no change), and oxynitrides, the interface's own dipole and the other properties are unchecked.", "properties": {"barrier for holes": {"bar": "missed, with an error in a change of 0.63 eV, where 0.5 was allowed and predicting no change gives 1.03", "least_change_taken_as_resolved": "0.65 eV"}}, "failed": {"barrier for electrons": "an error in a change of 1.63 eV, against a bar of 0.50 and 1.60 for predicting no change"}}, "known_limit": "Against 12 measured cases on GaN and SiC, ten of this method's conduction edges were within about 0.8 eV, as often high as low. MgO's was about 3 eV too low, and that of an oxide of Al and Ti 1.5 eV too high. So a change in the barrier for electrons between insulators was no better than predicting none.", "caveats": ["By our own rule, a cell is partly crystallised if its cations' strongest Bragg peak is over half a perfect crystal's. Glassy ones have 0.15 to 0.4 of it, and some lie between.", "The hybrid's gaps of these glasses can miss those of real films by about 2 eV either way. Silica's is 9.9 eV against a measured 8.9 (Afanas'ev and Stesmans, 2000), and MgO's barriers on GaN are 2.3 eV for holes and 0.1 for electrons, against a measured 1.2 and 2.8 (Supardan and colleagues, 2019)."], "quench_ps": 13.8, "partly_crystallised": false, "gap_ev": {"r2scan": 2.649, "hse06": 3.462, "dielectric_dependent_pbe0": 4.477, "dielectric_dependent_pbe0_with_vibrations": 4.318}, "cations": {"Ba": {"anions_around": 5.312, "median_bond_angstrom": 2.684}, "Nb": {"anions_around": 4.5, "median_bond_angstrom": 1.904}}, "largest_force_left_ev_angstrom": 0.098, "structure_from_learned_potential": {"lattice_angstrom": [[12.6, 0.0, 0.0], [0.0, 12.6, 0.0], [0.0, 0.0, 12.6]], "sites_fractional": [["Ba", 0.0852, 0.9743, 0.9541], ["Ba", 0.3125, 0.2205, 0.4732], ["Ba", 0.5542, 0.9227, 0.6731], ["O", 0.2848, 0.878, 0.2123], ["O", 0.8946, 0.5027, 0.7132], ["O", 0.2488, 0.0827, 0.9724], ["N", 0.8382, 0.479, 0.1311], ["O", 0.4772, 0.2908, 0.5763], ["Ba", 0.8227, 0.6918, 0.2013], ["O", 0.3265, 0.4731, 0.0299], ["Ba", 0.3016, 0.7098, 0.1129], ["O", 0.1291, 0.8066, 0.4716], ["O", 0.7104, 0.0605, 0.6533], ["O", 0.6738, 0.3361, 0.2246], ["Ba", 0.7473, 0.9057, 0.9476], ["O", 0.1384, 0.7728, 0.9611], ["O", 0.6001, 0.9508, 0.1666], ["O", 0.7402, 0.3448, 0.7612], ["O", 0.5224, 0.8717, 0.4819], ["Ba", 0.5809, 0.3214, 0.4104], ["O", 0.148, 0.3073, 0.213], ["O", 0.8955, 0.8999, 0.635], ["Ba", 0.3779, 0.461, 0.6512], ["Nb", 0.3502, 0.5394, 0.3791], ["Ba", 0.0953, 0.8785, 0.2681], ["O", 0.06, 0.5672, 0.0161], ["O", 0.2523, 0.6146, 0.2912], ["Ba", 0.0427, 0.3241, 0.682], ["O", 0.9358, 0.8535, 0.0542], ["Ba", 0.2041, 0.5675, 0.8673], ["N", 0.4965, 0.7268, 0.2401], ["Nb", 0.8521, 0.0326, 0.6854], ["N", 0.2694, 0.4347, 0.4377], ["Ba", 0.5667, 0.6579, 0.8752], ["O", 0.4619, 0.8085, 0.016], ["O", 0.4571, 0.191, 0.291], ["Ba", 0.0736, 0.5053, 0.226], ["O", 0.1836, 0.1795, 0.6242], ["O", 0.1948, 0.07, 0.3785], ["Ba", 0.3393, 0.8243, 0.4006], ["O", 0.9393, 0.9918, 0.3613], ["Ba", 0.284, 0.1768, 0.7928], ["O", 0.7651, 0.402, 0.5273], ["O", 0.9384, 0.1312, 0.6245], ["O", 0.9583, 0.5882, 0.3896], ["Ba", 0.0876, 0.2361, 0.0419], ["Ba", 0.1343, 0.6063, 0.5211], ["O", 0.8817, 0.0318, 0.8324], ["O", 0.4033, 0.5459, 0.8414], ["O", 0.6515, 0.0874, 0.9509], ["Ba", 0.604, 0.5211, 0.1608], ["Nb", 0.0143, 0.7171, 0.0201], ["O", 0.5702, 0.4756, 0.9669], ["Ba", 0.57, 0.2155, 0.7321], ["Nb", 0.4358, 0.4176, 0.9404], ["Ba", 0.9079, 0.8108, 0.4532], ["O", 0.6688, 0.5625, 0.7112], ["Ba", 0.594, 0.1794, 0.1289], ["O", 0.4126, 0.3323, 0.8177], ["Nb", 0.5567, 0.807, 0.1345], ["O", 0.4723, 0.4722, 0.3164], ["O", 0.7388, 0.8088, 0.3459], ["Ba", 0.0344, 0.1911, 0.3317], ["Ba", 0.8102, 0.2112, 0.9137], ["Nb", 0.7626, 0.4582, 0.6709], ["N", 0.8719, 0.2339, 0.1267], ["Ba", 0.1019, 0.0084, 0.5441], ["O", 0.668, 0.7249, 0.0718], ["Ba", 0.8328, 0.7169, 0.7283], ["Ba", 0.286, 0.0701, 0.1975], ["Nb", 0.8357, 0.5113, 0.427], ["O", 0.3869, 0.63, 0.4943], ["Ba", 0.3431, 0.3446, 0.1971], ["O", 0.0286, 0.7045, 0.1723], ["O", 0.0624, 0.054, 0.1409], ["O", 0.1758, 0.4966, 0.6881], ["O", 0.8036, 0.6096, 0.5374], ["O", 0.9059, 0.6858, 0.9181], ["Ba", 0.8985, 0.4765, 0.9324], ["O", 0.0005, 0.3057, 0.8727], ["O", 0.8969, 0.379, 0.3467], ["O", 0.4393, 0.0538, 0.7677], ["Ba", 0.5998, 0.6868, 0.4389], ["Ba", 0.8731, 0.0194, 0.1798], ["Ba", 0.6367, 0.9732, 0.3693], ["O", 0.7295, 0.5475, 0.3365], ["Nb", 0.8235, 0.3535, 0.2058], ["O", 0.4544, 0.294, 0.0336], ["O", 0.673, 0.8138, 0.7908], ["Ba", 0.4484, 0.013, 0.955]]}, "structure_after_r2scan": {"lattice_angstrom": [[12.853, 0.77, -0.094], [0.77, 12.302, 0.2], [-0.094, 0.2, 12.75]], "sites_fractional": [["Ba", 0.1583, 0.9478, 0.9902], ["Ba", 0.293, 0.2316, 0.4657], ["Ba", 0.5542, 0.9179, 0.6743], ["O", 0.2647, 0.8793, 0.165], ["O", 0.7606, 0.53, 0.7761], ["O", 0.2547, 0.1156, 0.948], ["N", 0.7942, 0.4953, 0.131], ["O", 0.435, 0.2897, 0.5815], ["Ba", 0.8004, 0.6924, 0.2126], ["O", 0.3937, 0.4777, 0.0579], ["Ba", 0.3362, 0.699, 0.1003], ["O", 0.1332, 0.8058, 0.4753], ["O", 0.6753, 0.086, 0.557], ["O", 0.6905, 0.3264, 0.2552], ["Ba", 0.7811, 0.903, 0.9261], ["O", 0.1549, 0.7323, 0.9729], ["O", 0.5241, 0.979, 0.1736], ["O", 0.7487, 0.3137, 0.7101], ["O", 0.4953, 0.8661, 0.4946], ["Ba", 0.5777, 0.3078, 0.4357], ["O", 0.1766, 0.2902, 0.2154], ["O", 0.8424, 0.9001, 0.6266], ["Ba", 0.3997, 0.4825, 0.6659], ["Nb", 0.3343, 0.5462, 0.3767], ["Ba", 0.1041, 0.8513, 0.2661], ["O", 0.0641, 0.5468, 0.028], ["O", 0.2561, 0.6404, 0.276], ["Ba", 0.9934, 0.278, 0.6797], ["O", 0.975, 0.8713, 0.0235], ["Ba", 0.2235, 0.5418, 0.8968], ["N", 0.5241, 0.7238, 0.2197], ["Nb", 0.7991, 0.0491, 0.6373], ["N", 0.2403, 0.4524, 0.4117], ["Ba", 0.6062, 0.6451, 0.9012], ["O", 0.4659, 0.8218, 0.0054], ["O", 0.4744, 0.1901, 0.323], ["Ba", 0.0878, 0.5025, 0.2486], ["O", 0.1633, 0.1769, 0.6089], ["O", 0.2212, 0.0383, 0.383], ["Ba", 0.3252, 0.8344, 0.4089], ["O", 0.9594, 0.9908, 0.3473], ["Ba", 0.2867, 0.2001, 0.7605], ["O", 0.8571, 0.3972, 0.5543], ["O", 0.9143, 0.1156, 0.6021], ["O", 0.9555, 0.6038, 0.4182], ["Ba", 0.0964, 0.2452, 0.0323], ["Ba", 0.1385, 0.6108, 0.5447], ["O", 0.7592, 0.0699, 0.7742], ["O", 0.4447, 0.5417, 0.8641], ["O", 0.7385, 0.077, 0.0226], ["Ba", 0.5863, 0.5088, 0.1763], ["Nb", 0.0195, 0.7116, 0.0221], ["O", 0.6162, 0.4089, 0.9663], ["Ba", 0.5675, 0.2199, 0.7152], ["Nb", 0.4736, 0.4017, 0.9491], ["Ba", 0.8955, 0.8319, 0.4419], ["O", 0.6061, 0.4746, 0.5987], ["Ba", 0.6173, 0.171, 0.154], ["O", 0.4236, 0.3295, 0.8313], ["Nb", 0.5517, 0.8325, 0.1245], ["O", 0.4607, 0.4661, 0.3273], ["O", 0.7233, 0.8166, 0.3634], ["Ba", 0.0456, 0.1849, 0.3121], ["Ba", 0.7855, 0.2396, 0.9139], ["Nb", 0.74, 0.4548, 0.6532], ["N", 0.8975, 0.2627, 0.1388], ["Ba", 0.0928, 0.0036, 0.5307], ["O", 0.6858, 0.7906, 0.0669], ["Ba", 0.8386, 0.7076, 0.7217], ["Ba", 0.2972, 0.0644, 0.2069], ["Nb", 0.8553, 0.5096, 0.4417], ["O", 0.3571, 0.628, 0.4965], ["Ba", 0.3606, 0.334, 0.2027], ["O", 0.9996, 0.7032, 0.1706], ["O", 0.0881, 0.0669, 0.1381], ["O", 0.202, 0.5189, 0.7134], ["O", 0.7831, 0.5939, 0.5596], ["O", 0.9108, 0.693, 0.9234], ["Ba", 0.8953, 0.4793, 0.9562], ["O", 0.9677, 0.2921, 0.8732], ["O", 0.9225, 0.3974, 0.3407], ["O", 0.4578, 0.0681, 0.7691], ["Ba", 0.5991, 0.6813, 0.4429], ["Ba", 0.8986, 0.0373, 0.1504], ["Ba", 0.5871, 0.9862, 0.3797], ["O", 0.7396, 0.5399, 0.3551], ["Nb", 0.8252, 0.3704, 0.2181], ["O", 0.4721, 0.2625, 0.0387], ["O", 0.6734, 0.7868, 0.7885], ["Ba", 0.4458, 0.0619, 0.9618]]}, "run_times": ["r²SCAN and HSE06 on the channel's crystal in our DFT code (8 atoms): 8 s on 16 vCPUs (Intel Xeon).", "melt, quench and vibrations of the glass with PET-MAD, 6 runs (90 atoms): 1,623 to 1,801 s each on 4 vCPUs (AMD EPYC).", "r²SCAN relaxation of the glass in our DFT code, 6 runs (90 atoms): 170 to 760 s each on 16 vCPUs (AMD EPYC, Intel Xeon).", "levels of the glass in our DFT code, once with HSE06 and twice with dielectric-dependent PBE0, 6 runs (90 atoms): 284 to 591 s each on 16 vCPUs (AMD EPYC, Intel Xeon).", "melt and quench of the insulator on the channel with PET-MAD, 10 runs (269 atoms): 977 to 3,625 s each on 16 vCPUs (AMD EPYC).", "r²SCAN relaxation of the stack in our DFT code, 10 runs (365 atoms): 337 to 816 s each on 16 vCPUs (AMD EPYC, Intel Xeon)."]}